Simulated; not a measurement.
{"formula": "MgNiGe2", "space_group": "Cmcm", "property": "optical response and colour of a metal", "method": {"name": "r²SCAN", "program": "dft", "known_error": "In our tests on 21 metals, its reflectance near 633 nm missed the measured one by 4 percentage points in the median, but by 19 to 28 in copper, TiN and AuAl₂, and in an earlier test by 38 in VN."}, "notes": ["The spectrum is that of independent particles, without local fields or spin–orbit coupling. The free electrons' damping isn't calculated, but taken as 0.1 eV. The transitions between bands are smeared by 0.1 eV, and their lifetimes, which would smooth peaks and dips, are left out.", "A reflectance is a flat surface's at normal incidence, and the colour is that of its mirror reflection in daylight. They and ε are means over polarisations. The film is free-standing and has that mean ε, and the sunlight is AM1.5G. The sphere is far smaller than the wavelength, and a value for a range is a mean over photon energy.", "The lowest plasmon is taken as the first energy at which ε₁ rises through zero with an ε₂ under 2, or under 5 if that zero is sharp. The strongest peak of energy loss can lie far higher. Over 8 eV ε₁ often grazes zero, so the plasmon can be many eV wide, and another zero could have counted. Its energy hasn't been tested against measurement."], "values": {"unscreened_plasma_energy_of_free_electrons_eV": 5.29, "least_unscreened_plasma_energy_over_polarisations_eV": 4.83, "polarisation_of_plasmon_and_onset": "along c", "lowest_plasmon_eV": 16.84, "interband_onset_eV": null, "reflectance_percent": {"450 nm": 55, "550 nm": 56, "633 nm": 59, "650 nm": 60}, "permittivity_at_633_nm": {"ε1": -3.5, "ε2": 23}, "interband_ε2": {"0.5 eV": 46, "0.75 eV": 48, "1 eV": 51, "1.25 eV": 35, "1.5 eV": 27, "2 eV": 22, "3 eV": 18, "5 eV": 9.7}, "plasmonic_quality_−ε1/ε2_at_633_nm": 0.15, "colour_CIELAB": {"L*": 80, "a*": 1, "b*": 1, "C*": 2}, "sunlight_absorbed_by_an_opaque_piece_percent": 38, "daylight_through_a_10_nm_film_percent": 20, "width_of_hyperbolic_range_eV": 0.0, "absorption_of_a_small_sphere_in_water_um2_per_um3": {"400 to 700 nm": 13, "700 to 1350 nm": 4.4}, "mean_interband_ε2_from_800_to_2500_nm": 41}, "structure": {"cell": {"a": 3.715, "b": 9.338, "c": 7.196}, "sites": [["Mg", "4c", 0, 0.0648, 0.25], ["Ni", "4c", 0, 0.7848, 0.25], ["Ge", "8f", 0, 0.3556, 0.0448]], "relaxed_in": "r²SCAN", "starting_structure": "a calculated one from the Alexandria database"}, "ground_state": {"method": "r²SCAN", "program": "dft", "energy_above_hull_meV_per_atom": 85, "magnetic_order": "none"}, "notes_on_the_results": {"notes": ["The free electrons' plasma energy is 5.29 eV (4.8 along a, 5.4 along b and 5.6 along c). The plasmon is given for light polarised along c, where the crystal conducts best. That polarisation's ε₁ first rises through zero at 2.44 eV, but with an ε₂ of 17 that is too damped to count as a plasmon. The lowest zero that is sharp, or has little loss, is the plasmon at 16.84 eV.", "Up to 8 eV, the mean ε₂ of the transitions between bands has a local peak of 52 at 0.9 eV. For light polarised along c, the ε₂ of the transitions between bands is already over 1 at 0.3 eV, the lowest energy that is looked at, so no onset is given. A clear window, in which it stays under 1 just above the plasmon, is looked for only where the plasmon lies under 5 eV.", "At 633 nm, by axis, ε is 0.11 + 23i along a, −6.1 + 29i along b and −4.5 + 19i along c. Depending on the polarisation, it reflects 56% along a, 63% along b and 58% along c, a contrast of 8 points by the unrounded values.", "The absorption of a small sphere of it in water has no strong, clear peak between 0.5 and 5 eV, but rises to 52 μm² per μm³ by 5 eV. The sphere's plasmon needs ε₁ near −3.5 and a small ε₂.", "From 1.54 eV to 3.31 eV, ε₁ is negative for one polarisation and positive for another, and that is the widest of several such stretches. But to count as hyperbolic it has to be larger in size than ε₂ in both, and no such range is 0.05 eV wide. Within that stretch it comes nearest at 2.36 eV, where ε is 2.9 + 21i along a, −6.5 + 25i along b and −0.39 + 17i along c."]}, "run_times": {"this_property": ["r²SCAN single point with independent-particle optics (8 atoms, 480 k-points, 240-point k-mesh for the optics, 106 bands, k·p interpolation between the k-points): 84 s on 4 vCPUs (AMD EPYC)."]}}